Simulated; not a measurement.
{"formula": "Y6MnSi2S14", "space_group": "P3", "property": "effective masses", "method": {"name": "r²SCAN without spin–orbit coupling or phonons, as the bare bands' conductivity masses, averaged over each edge's carriers at 300 K", "program": "The DFT code and BoltzTraP2 26.3.1", "known_error": "We have no test on magnets or on bands as narrow as its holes', whose masses depend strongly on the functional, and whose real carriers often hop as small polarons."}, "notes": ["A carrier's mass is the harmonic mean over directions.", "The distance to the next band is the least at one k-point, among the states within 0.1 eV of the edge.", "The masses are averaged over magnetic domains.", "The moments are held in their order, which a real crystal may have lost at 300 K. Another order, even of nearly the same energy, can halve or double a heavy mass.", "The remaining notes are on the crystal's structure and ground state.", "r²SCAN can choose the wrong magnetic order, or give one to a crystal that really has none."], "caution": "The crystal's structure or ground state is in some doubt; see the notes after the results.", "values": {"electron_mass_mₑ": 1.0, "electron_masses_by_direction_mₑ": {"in the ab plane": 1.3, "along c": 0.72}, "electron_density_of_states_mass_mₑ": 1.5, "effective_density_of_conduction_states_at_300_K_per_cm3": 4.6e+19, "distance_to_the_next_conduction_band_of_its_spin_eV": 0.08, "hole_mass_mₑ": 6.0, "hole_masses_by_direction_mₑ": {"in the ab plane": 4.9, "along c": 11}, "hole_density_of_states_mass_mₑ": 6.4, "effective_density_of_valence_states_at_300_K_per_cm3": 4.1e+20, "distance_to_the_next_valence_band_of_its_spin_eV": 0.01}, "structure": {"cell": {"a": 9.864, "c": 5.675}, "sites": [["Y", "3d", 0.1296, 0.3573, 0], ["Y", "3d", 0.3586, 0.229, 0.5053], ["Mn", "1a", 0, 0, 0.2815], ["Si", "1b", "1/3", "2/3", 0.4115], ["Si", "1c", "2/3", "1/3", 0.9192], ["S", "1b", "1/3", "2/3", 0.7812], ["S", "1c", "2/3", "1/3", 0.2883], ["S", "3d", 0.0909, 0.2503, 0.527], ["S", "3d", 0.1066, 0.5841, 0.2637], ["S", "3d", 0.2498, 0.1569, 0.0433], ["S", "3d", 0.5222, 0.1069, 0.77]], "relaxed_in": "r²SCAN", "starting_structure": "a calculated one from the Materials Project"}, "ground_state": {"method": "r²SCAN", "program": "dft", "energy_above_hull_meV_per_atom": 0, "magnetic_order": "antiferromagnetic"}, "notes_on_the_results": {"notes": ["The magnetic cell is twice as large as the crystal's primitive cell. That folds the bands, so the next band can be the same one, brought from another wavevector.", "The remaining notes are on the crystal's structure and ground state.", "Without a U, the gap in r²SCAN of a compound with moments on an open d shell can be several times too narrow."]}, "run_times": {"this_property": ["r²SCAN single point with band energies, 7 runs (46 atoms, 64 k-points, spin-polarised): from 3.1 min (bands at 37 k-points) to 11 min (bands at 274 k-points) on 16 vCPUs (AMD EPYC), summing to 54 min.", "BoltzTraP2, band interpolation and Boltzmann transport (46 atoms, 12 bands, 543 irreducible k-points): 6 s on 4 vCPUs (Intel Xeon).", "Together these used 15 vCPU-hours."]}}